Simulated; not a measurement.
{"formula": "C11H10CuN4O5", "space_group": "P-1", "property": "effective masses", "method": {"name": "r²SCAN+rVV10 without spin–orbit coupling or phonons, as the bare bands' conductivity masses, averaged over each edge's carriers at 300 K", "program": "The DFT code and BoltzTraP2 26.3.1"}, "notes": ["A carrier's mass is the harmonic mean over directions.", "The distance to the next band is the least at one k-point, among the states within 0.1 eV of the edge.", "The moments are held in their order, which a real crystal may have lost at 300 K. Another order, even of nearly the same energy, can halve or double a heavy mass.", "Values are capped at 50 mₑ. A heavier mass is only rough, and the interpolation's noise can make it far too light.", "Coordinates of k are in the reciprocal axes of the conventional cell.", "The remaining notes are on the crystal's structure and ground state.", "r²SCAN binds monovalent Cu in oxides too weakly against divalent Cu and the metal, by about 0.1 eV for each Cu atom in our test against measurement. So it makes Cu₂O unstable against CuO and Cu, though the real one is stable.", "Without a U, the gap in r²SCAN+rVV10 of a compound with moments on an open d shell can be several times too narrow.", "r²SCAN+rVV10 can choose the wrong magnetic order, or give one to a crystal that really has none."], "caution": "Some of these results are doubtful; see the notes after them.", "values": {"electron_mass_mₑ": "over 50", "electron_masses_by_direction_mₑ": {"at 2° from a": "over 50", "at 11° from the normal to the ac plane": "over 50", "normal to the ab plane": "over 50"}, "electron_density_of_states_mass_mₑ": 19, "effective_density_of_conduction_states_at_300_K_per_cm3": 2.1e+21, "conduction_bottom_at": "zone-boundary point k = (0.5, 0.5, 0.5)", "distance_to_the_next_conduction_band_of_its_spin_eV": 0.8, "hole_mass_mₑ": "over 50", "hole_masses_by_direction_mₑ": {"at 8° from a": "over 50", "at 15° from the normal to the ac plane": "over 50", "at 2° from the normal to the ab plane": "over 50"}, "hole_density_of_states_mass_mₑ": 20, "effective_density_of_valence_states_at_300_K_per_cm3": 2.2e+21, "valence_top_at": "Γ", "distance_to_the_next_valence_band_of_its_spin_eV": 0.08}, "structure": {"cell": {"a": 7.25, "b": 7.845, "c": 11.407, "alpha": 80.35, "beta": 88.65, "gamma": 63.17}, "sites": [["Cu", "2i", 0.084, 0.1346, 0.2708], ["C", "2i", 0.0049, 0.8635, 0.1789], ["C", "2i", 0.1006, 0.2411, 0.8373], ["C", "2i", 0.1758, 0.8774, 0.1074], ["C", "2i", 0.1864, 0.3717, 0.3891], ["C", "2i", 0.1866, 0.0232, 0.6591], ["C", "2i", 0.2104, 0.8922, 0.5709], ["C", "2i", 0.2557, 0.2321, 0.7604], ["C", "2i", 0.2657, 0.4925, 0.4136], ["C", "2i", 0.2995, 0.1241, 0.6691], ["C", "2i", 0.3643, 0.3232, 0.2172], ["C", "2i", 0.4052, 0.5149, 0.3352], ["O", "2i", 0.1031, 0.7978, 0.5927], ["O", "2i", 0.162, 0.6144, 0.8596], ["O", "2i", 0.2396, 0.7873, 0.0239], ["O", "2i", 0.2451, 0.9867, 0.1411], ["O", "2i", 0.3239, 0.8811, 0.4875], ["N", "2i", 0.0419, 0.0314, 0.7347], ["N", "2i", 0.2317, 0.287, 0.2923], ["N", "2i", 0.4052, 0.2502, 0.117], ["N", "2i", 0.4573, 0.4309, 0.2398], ["H", "2i", 0.0643, 0.3279, 0.9069], ["H", "2i", 0.0826, 0.338, 0.4469], ["H", "2i", 0.1672, 0.6641, 0.9318], ["H", "2i", 0.2255, 0.5646, 0.49], ["H", "2i", 0.2966, 0.5915, 0.8269], ["H", "2i", 0.3426, 0.3094, 0.7737], ["H", "2i", 0.3574, 0.1509, 0.1045], ["H", "2i", 0.4201, 0.114, 0.6083], ["H", "2i", 0.4788, 0.6031, 0.3516], ["H", "2i", 0.5188, 0.2595, 0.0664]], "relaxed_in": "r²SCAN+rVV10", "starting_structure": "a measured one from the Crystallography Open Database"}, "ground_state": {"method": "r²SCAN+rVV10", "program": "dft", "energy_above_hull_meV_per_atom": 182, "magnetic_order": "antiferromagnetic", "kind_of_order_is_decided_in_this_method": false}, "notes_on_the_results": {"notes": ["Electrons, whose edge lies at the zone-boundary point k = (0.5, 0.5, 0.5): 67 mₑ at 2° from a, 580 at 11° from the normal to the ac plane and 12000 normal to the ab plane, with a harmonic mean of 180. Their density-of-states mass, with all bands and valleys, is 18.8 mₑ. At the edge's own wavevector, the next band of its spin lies 0.89 eV higher. Among the states within 0.1 eV of the edge, that vertical distance falls to about 0.80 eV.", "Holes, whose edge lies at Γ: 110 mₑ at 8° from a, 630 at 15° from the normal to the ac plane and 2500 at 2° from the normal to the ab plane, with a harmonic mean of 280. Their density-of-states mass, with all bands and valleys, is 19.8 mₑ. At the edge's own wavevector, the next band of its spin lies 0.10 eV lower. Among the states within 0.1 eV of the edge, that vertical distance falls to about 0.08 eV.", "HSE06 puts the conduction bottom at zone-boundary point k = (0.5, 0, −0.5), so the electrons' masses may differ from these.", "HSE06 puts the valence top at zone-boundary point k = (0.5, 0, 0), so the holes' masses may differ from these.", "The gap of these bands, 1.79 eV, is well under HSE06's, 3.67, but HSE06 can overstate the gaps of such compounds, so either may be the nearer.", "The remaining notes are on the crystal's structure and ground state.", "Its volume ends 6% smaller than in the measured structure from which it began. The calculation leaves out thermal and zero-point expansion.", "The magnetic order is undecided, since the lowest states are too close to rank with confidence.", "The gap depends on the order: in r²SCAN+rVV10 and on the same k-points, another state, with a net moment of 1.0 μB per formula unit, has a gap that is 0.05 eV narrower."], "on_the_method": {"known_error": "We have no test on magnets or on crystals of molecules or on bands as narrow as its electrons' and holes', whose masses depend strongly on the functional, and whose real carriers often hop as small polarons."}}, "run_times": {"this_property": ["r²SCAN+rVV10 single point with band energies, 4 runs (62 atoms, 75 k-points, spin-polarised): from 81 s (bands at 56 k-points) to 7.2 min (bands at 320 k-points) on 16 vCPUs, summing to 13 min.", "BoltzTraP2, band interpolation and Boltzmann transport (62 atoms, 10 bands, 56 irreducible k-points): 3 s on 4 vCPUs (AMD EPYC).", "Together these used 3.6 vCPU-hours."]}}